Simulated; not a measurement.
{"formula": "BaSe3", "space_group": "P2_12_12", "property": "orbital make-up of the electronic states", "method": {"name": "r²SCAN+rVV10, with Löwdin's projections of the states", "program": "our DFT code", "known_error": "In our tests on 61 crystals, our DFT code and VASP agreed within 0.05 eV on a centre and 1 point on a share nine times in ten, but another choice of orbitals often changes a share by 10 to 60% of itself, and typically moves a centre by 0.1 eV, or by 0.3 for an early metal's d and 0.7 for a metal's p."}, "notes": ["Our DFT code projects the states on free atoms' orbitals, made orthogonal by Löwdin's method, and our own script averages over energy, so counts and shares are approximate.", "A shell's centre is the mean energy of the middle 80% of its filled states, over all its element's atoms, and its marks are the means around their 10% and 90% points. Its count includes its share of the bonds, so a formally empty shell has one too.", "Energies are from the valence-band top, and states are counted down to −17 eV. A shell may have gaps between its marks, so its centre is a mean and needn't be a level. Weight in a distant band can pull a mark far out, and the centre too.", "The shares of the highest filled and the lowest empty state are means over any states that are degenerate with them. Those within 0.3 eV can differ, since a flatter band nearby can outweigh that state.", "The rest of the states lies in shells that aren't named, such as most elements' outer s, or in no orbital, as between the atoms. Most metals' empty p shells aren't projected on, so their neighbours' counts and shares take in part of that weight.", "The empty d shell of Ba is projected on for the shares, and not for the counts.", "The d shell of Ba is wide enough to take in part of the neighbours' states, so its weight in the filled states can be too high.", "These states are calculated without spin–orbit coupling, which would split Ba 5p and Se 4p."], "caution": "The crystal's structure or ground state is in some doubt; see the notes after the results.", "values": {"filled_shells": {"Ba 5p": {"electrons_per_atom": 6.0, "centre_eV": -12.89, "lower_mark_eV": -13.4, "upper_mark_eV": -12.2}, "Se 4p": {"electrons_per_atom": 4.5, "centre_eV": -2.63, "lower_mark_eV": -6.2, "upper_mark_eV": -0.6}}, "shares_within_0.3_eV_of_the_valence_band_top_percent": {"Se 4p": 92, "Ba 5d": 5, "the rest": 4}, "shares_within_0.3_eV_of_the_conduction_band_bottom_percent": {"Se 4p": 69, "Ba 5d": 16, "the rest": 14}, "shares_of_the_highest_filled_state_percent": {"Se 4p": 91, "Ba 5d": 6, "the rest": 3}, "shares_of_the_lowest_empty_state_percent": {"Se 4p": 64, "Ba 5d": 21, "the rest": 16}}, "structure": {"cell": {"a": 8.625, "b": 10.476, "c": 5.327}, "sites": [["Ba", "2a", 0, 0, -0.0057], ["Ba", "2b", 0, 0.5, 0.0068], ["Se", "4c", 0.1711, 0.7814, 0.4207], ["Se", "4c", 0.2479, 0.7496, 0.9941], ["Se", "4c", 0.2421, 0.0021, 0.4829]], "relaxed_in": "r²SCAN+rVV10", "starting_structure": "a guess, made by putting other elements into another crystal's structure, and relaxing or resizing it with learned potentials"}, "ground_state": {"method": "r²SCAN+rVV10", "program": "our DFT code", "energy_above_hull_meV_per_atom": 53, "magnetic_order": "none"}, "notes_on_the_results": {"notes": ["The highest energy at which Ba 5p holds most of the states is −12.09 eV, and the next band begins 0.50 eV above that.", "The remaining notes are on the crystal's structure and ground state.", "The crystal lies 53 meV per atom above another structure of this formula, a measured one (COD 7221478) in space group P-42_1m.", "At its size, the gap in r²SCAN+rVV10 is typically 20 to 40% too narrow, by our tests, and can be under half the real one."]}, "run_times": {"this_property": ["Our DFT code, r²SCAN+rVV10 single point with density of states, 2 runs (16 atoms, 72 k-points, 462-point k-mesh for the density of states): 94 to 98 s each on 16 vCPUs (AMD EPYC).", "Of these, the runs added for the analysis of the shells (methods run: r²SCAN+rVV10) used 25 vCPU-minutes.", "Of these, the runs added for the analysis of the band edges (methods run: r²SCAN+rVV10) used 26 vCPU-minutes.", "A calculation may also rest on runs that weren't added for it."]}}